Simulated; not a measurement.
{"formula": "ScAgAuZn", "space_group": "F-43m", "property": "Mössbauer parameters", "of": {"nucleus": "197Au"}, "method": {"name": "r²SCAN", "program": "dft", "known_error": "In our tests on ten salts, and no alloy, its splittings missed the measured ones by 0.4 mm/s on average, and by as much where they were small."}, "notes": ["The parameters are for atoms at rest. They are calculated with harder PAW data than usual. Velocities are for the γ ray of 77.3 keV.", "The line was fitted to shifts from −1.47 to +2.45 mm/s, so one outside that range may be further off.", "The values leave out spin–orbit coupling."], "structure": {"cell": {"a": 6.518}, "sites": [["Sc", "4a", 0, 0, 0], ["Ag", "4c", 0.25, 0.25, 0.25], ["Au", "4d", 0.75, 0.75, 0.75], ["Zn", "4b", 0.5, 0.5, 0.5]], "relaxed_in": "r²SCAN", "starting_structure": "a calculated one from the Open Quantum Materials Database"}, "values": {"sites": {"Au": {"isomer_shift_mm_per_s": null, "quadrupole_splitting_mm_per_s": 0}}}, "ground_state": {"method": "r²SCAN", "program": "dft", "energy_above_hull_meV_per_atom": 51, "magnetic_order": "none"}, "notes_on_the_results": {"notes": ["At Au the isomer shift comes out as +4.95 mm/s.", "By Löwdin's projections, Au's d orbitals hold 9.65 electrons. These counts move charge from anions to cations, so they compare only between sites with like neighbours, and to about 0.03 electron.", "The isomer shift is against a source in Pt, from the density at the nucleus by a straight line that is fitted to the measured shifts of 12 sites. It misses those by nearly a fifth of their range, so the shift isn't given as a value."]}, "run_times": {"this_property": ["r²SCAN single point with electric field gradients, 2 runs (4 atoms, 800 eV cutoff): 31 s (18×18×18 k-mesh) and 56 s (24×24×24 k-mesh) on 4 vCPUs (AMD EPYC).", "r²SCAN single point (4 atoms, 15×15×15 k-mesh): 28 s on 4 vCPUs (Intel Xeon).", "Together these used 7.7 vCPU-minutes."]}}